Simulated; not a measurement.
{"property": "binding energies and charge levels of a defect pair", "host": "wurtzite GaN", "formula": "GaN", "space_group": "P6_3mc", "defect": "Sc on a site of Ga next to a vacancy of N", "symbol": "Sc_Ga–v_N", "method": "The defects' values and the gaps are calculated by DFT, and not measured. The main ones are the hybrid HSE06's, with r²SCAN's beside them where those were obtained. The program is the DFT code, a plane-wave PAW code, at 420 eV, with one mean-value k-point in each supercell. In every functional the cell is held at r²SCAN's lattice, and the host's sites and the distances between them are r²SCAN's. At each charge r²SCAN relaxed many starts in the small cell (sites, bonds made or broken, spins and random moves), and the best of those in the main cell. HSE06 then relaxed the best few at the charges that might be stable, with further starts where a carrier might settle on one atom. Charged cells have Kumagai and Oba's correction (Phys. Rev. B 89, 195205), by our own code, with the static permittivity. Band edges are the perfect crystal's in the same functional, a hybrid's from a coarse mesh plus r²SCAN's change to a fine one, and they aren't shifted to the measured gap. As a check of the size, r²SCAN's lowest structures were relaxed again in the large cell. There is no spin–orbit coupling, dispersion term or vibrational energy. Each run's spin is collinear and fixed. Open shells with no net spin were tried only on dangling bonds in a covalent crystal, or where some moments had turned over by themselves. Holes on separate anions were mostly tried only with parallel spins, so their net spin is undecided.", "known_error": "Against 60 measured levels of pairs, most of them in Si and none a deep one in an oxide, this method's HSE06 missed by 0.09 eV on average and by at most 0.42, so close levels or spins may be in the wrong order, and 14 of the 60 came out metastable or at or beyond a band's edge. Against 18 measured binding energies HSE06 missed by 0.21 eV on average and by at most 0.74, nearly always binding too strongly. Other functionals' values weren't checked against measurements. Levels in wide-gap oxides and nitrides are probably less sure, since they move with the share of exact exchange. The large cell moved about 95% of r²SCAN's levels and bindings by 0.09 eV or less, though it tends to move a layered host's further. Searching 61 defects again, with three times the random moves, found a lower state in HSE06 for 5 of them, by 0.2 to 0.5 eV, and at 7 of 183 stable charges.", "definitions": "The two parts are nearest neighbours of their kinds of site, and an interstitial lies beside its partner or on an atom beside it. A binding energy is the separate parts' energy less the pair's, so it's positive where they attract. At a fixed charge the parts share it in the cheapest way that their counted states allow, which may leave a hole (h⁺) or an electron (e⁻) to the crystal. At a given Fermi level each has its own stable charge, and electrons come and go at that level. A neutral defect is the lowest of its neutral state and its charged ones with their carriers given to the crystal, at the band's edge or self-trapped. Each charge has the lowest sites, shape and spin that were found for it, so a level may join states on unlike sites. Levels are thermodynamic. Stable charges, structures and unlabelled values are HSE06's. A level at or just beyond an edge is of a localised state, and may lie inside the real gap, above all where HSE06's is too narrow. Another functional's values are for the same charges, from its own valence band, and may lie outside its own gap. They're left out where no such state was obtained in it, or its lowest isn't counted. A state isn't counted if a carrier has over 30% of its weight spread on the far half of the atoms, so shallow, hydrogen-like levels are missing, and such a donor or acceptor shows as charged across the gap. Nor is one in which the host breaks down at an extreme charge, by joining its anions with more holes than the parts bring or by further atoms leaving their sites, though most that have a milder charge's shape do count, as do most pairs with v_O at +2. Such states weren't searched in full. A state's energy is its cell's less the perfect cell's, with its electrons exchanged at the valence band's top and no reservoir for its atoms. Its nearest atoms are in Å from its middle. An atom's moment is the spin in its share of the cell, which can be a neighbour's dangling bond's. A small v is a vacancy.", "notes_with_values_in_HSE06_unless_they_name_another_method": ["Some of these results are doubtful; see the notes after them."], "band_gap_eV": {"HSE06": 3.2, "r2SCAN": 2.35}, "binding_energies": {"at_fixed_charge": [{"reaction": "Sc_Ga(0) + v_N(+3) → Sc_Ga–v_N(+3)", "binding_eV": {"HSE06": -0.1, "r2SCAN": -0.1, "r2SCAN_in_the_large_cell": -0.09}}, {"reaction": "Sc_Ga(0) + v_N(+2) → Sc_Ga–v_N(+2)", "binding_eV": {"HSE06": 0.07, "r2SCAN": 0.14, "r2SCAN_in_the_large_cell": 0.12}}, {"reaction": "Sc_Ga(0) + v_N(+1) → Sc_Ga–v_N(+1)", "binding_eV": {"HSE06": 0.1, "r2SCAN": 0.14, "r2SCAN_in_the_large_cell": 0.12}}, {"reaction": "Sc_Ga(0) + v_N(0) → Sc_Ga–v_N(0)", "binding_eV": {"HSE06": 0.51, "r2SCAN": 0.52, "r2SCAN_in_the_large_cell": 0.5}}, {"reaction": "Sc_Ga(0) + v_N(-1) → Sc_Ga–v_N(-1)", "binding_eV": {"HSE06": 0.61, "r2SCAN": 0.63, "r2SCAN_in_the_large_cell": 0.63}}], "by_fermi_level_in_HSE06": [{"fermi_level": "the valence band's top", "reaction": "Sc_Ga(0) + v_N(+3) → Sc_Ga–v_N(+3)", "binding_eV": {"HSE06": -0.1}}, {"fermi_level": "mid-gap", "reaction": "Sc_Ga(0) + v_N(+1) → Sc_Ga–v_N(+1)", "binding_eV": {"HSE06": 0.1}}, {"fermi_level": "the conduction band's bottom", "reaction": "Sc_Ga(0) + v_N(0) + e⁻ → Sc_Ga–v_N(-1)", "binding_eV": {"HSE06": 0.61}}], "between_neutral_defects_in_HSE06": {"binding_eV": {"HSE06": 0.51}, "with_their_carriers_in_the_crystal": []}, "further_apart_in_r2SCAN": {"charge": 3, "about": "Some pairings beyond nearest neighbours, on the nearest pair's kinds of site, each relaxed once at its spin, with no search. A negative energy means that it's bound more strongly.", "pairings": [{"sites_apart_Å": 3.23, "energy_above_the_nearest_pair_eV": {"r2SCAN": -0.28}}, {"sites_apart_Å": 3.73, "energy_above_the_nearest_pair_eV": {"r2SCAN": -0.22}}, {"sites_apart_Å": 3.74, "energy_above_the_nearest_pair_eV": {"r2SCAN": -0.11}}, {"sites_apart_Å": 4.54, "energy_above_the_nearest_pair_eV": {"r2SCAN": -0.06}}, {"sites_apart_Å": 4.54, "energy_above_the_nearest_pair_eV": {"r2SCAN": -0.05}}]}}, "stable_charges_in_HSE06": [3, 2, 1, 0, -1], "charge_transition_levels": [{"transition": "(+3/+2)", "above_valence_band_eV": {"HSE06": 0.3, "r2SCAN": -0.37, "r2SCAN_in_the_large_cell": -0.32}, "below_conduction_band_in_HSE06_eV": 2.9}, {"transition": "(+2/+1)", "above_valence_band_eV": {"HSE06": 0.36, "r2SCAN": -0.15, "r2SCAN_in_the_large_cell": -0.15}, "below_conduction_band_in_HSE06_eV": 2.84}, {"transition": "(+1/0)", "above_valence_band_eV": {"HSE06": 2.67, "r2SCAN": 2.04, "r2SCAN_in_the_large_cell": 2.04}, "below_conduction_band_in_HSE06_eV": 0.53}, {"transition": "(0/-1)", "above_valence_band_eV": {"HSE06": 3.1, "r2SCAN": 2.5, "r2SCAN_in_the_large_cell": 2.48}, "below_conduction_band_in_HSE06_eV": 0.1}], "parts_alone": {"Sc_Ga": {"stable_charges_in_HSE06": [0], "charge_transition_levels": []}, "v_N": {"stable_charges_in_HSE06": [3, 1, 0], "charge_transition_levels": [{"transition": "(+3/+1)", "above_valence_band_eV": {"HSE06": 0.43, "r2SCAN": -0.14, "r2SCAN_in_the_large_cell": -0.13}, "below_conduction_band_in_HSE06_eV": 2.77}, {"transition": "(+1/0)", "above_valence_band_eV": {"HSE06": 3.09, "r2SCAN": 2.42, "r2SCAN_in_the_large_cell": 2.42}, "below_conduction_band_in_HSE06_eV": 0.11}], "levels_of_metastable_charges_between": [{"transition": "(+3/+2)", "above_valence_band_eV": {"HSE06": 0.47, "r2SCAN": -0.13, "r2SCAN_in_the_large_cell": -0.11}, "below_conduction_band_in_HSE06_eV": 2.73}, {"transition": "(+2/+1)", "above_valence_band_eV": {"HSE06": 0.38, "r2SCAN": -0.15, "r2SCAN_in_the_large_cell": -0.14}, "below_conduction_band_in_HSE06_eV": 2.81}], "levels_at_or_just_beyond_an_edge_in_HSE06": [{"transition": "(0/-1)", "above_valence_band_eV": {"HSE06": 3.19, "r2SCAN": 2.61, "r2SCAN_in_the_large_cell": 2.61}, "below_conduction_band_in_HSE06_eV": 0.01}]}}, "states": [{"method": "HSE06", "charge": 3, "stable_for_fermi_levels_eV": [0.0, 0.3], "net_spin_μB": 0, "structure": "One Sc lies 0.77 Å from a 4-fold site of Ga, with 4 N at 2.00 to 2.26 Å. A 4-fold site of N is empty, 2.72 Å from the Sc.", "energy_eV": {"HSE06": 2029.725}, "of_which_Kumagai_Oba_correction_eV": 1.359, "nearest_atoms": ["Sc 0.00 0.00 -1.36", "N 1.73 -1.00 -1.26", "N 0.00 2.00 -1.26", "N -1.74 -1.00 -1.26", "N 0.00 0.00 -3.62", "Ga 0.00 2.24 2.13", "Ga 1.95 -1.12 2.12", "Ga -1.95 -1.12 2.12"], "next_state_found": {"method": "HSE06", "higher_by_eV": {"HSE06": 0.15}, "net_spin_μB": 0, "structure": "One Sc lies on a 4-fold site of Ga, with 3 N at 2.00 to 2.04 Å. A 4-fold site of N is empty, 1.88 Å from the Sc."}}, {"method": "HSE06", "charge": 2, "stable_for_fermi_levels_eV": [0.3, 0.36], "net_spin_μB": 1, "structure": "One Sc lies on a 4-fold site of Ga, with 3 N at 2.02 to 2.04 Å. A 4-fold site of N is empty, 1.86 Å from the Sc. Its largest moments, in μB, are 0.20 on Sc, 0.16 on Ga, 0.16 on Ga and 0.12 on Ga.", "energy_eV": {"HSE06": 2030.021}, "of_which_Kumagai_Oba_correction_eV": 0.622, "nearest_atoms": ["Sc 0.77 0.44 0.28", "N 0.82 2.38 -0.29", "N 2.47 -0.47 -0.30", "N 0.82 0.47 2.32", "Ga -0.79 -2.50 0.43", "Ga -2.57 0.57 0.43", "Ga -0.80 -0.46 -2.54"], "next_state_found": {"method": "HSE06", "higher_by_eV": {"HSE06": 0.13}, "net_spin_μB": 1, "structure": "One Sc lies on a 4-fold site of Ga, with 3 N at 2.02 Å. A 4-fold site of N is empty, 1.96 Å from the Sc. Its largest moments, in μB, are 0.19 on Sc, 0.15 on Ga, 0.15 on Ga and 0.15 on Ga."}}, {"method": "HSE06", "charge": 1, "stable_for_fermi_levels_eV": [0.36, 2.67], "net_spin_μB": 0, "structure": "One Sc lies on a 4-fold site of Ga, with 3 N at 2.03 to 2.05 Å. A 4-fold site of N is empty, 1.86 Å from the Sc.", "energy_eV": {"HSE06": 2030.379}, "of_which_Kumagai_Oba_correction_eV": 0.158, "nearest_atoms": ["Sc 0.00 0.89 0.28", "Ga -1.59 -1.85 0.34", "Ga 1.59 -1.86 0.35", "Ga 0.00 -0.95 -2.28", "N 1.65 1.91 -0.30", "N -1.65 1.91 -0.30", "N 0.00 0.95 2.33"], "next_state_found": {"method": "HSE06", "higher_by_eV": {"HSE06": 0.1}, "net_spin_μB": 0, "structure": "One Sc lies on a 4-fold site of Ga, with 3 N at 2.02 Å. A 4-fold site of N is empty, 1.94 Å from the Sc."}}, {"method": "HSE06", "charge": 0, "stable_for_fermi_levels_eV": [2.67, 3.1], "net_spin_μB": 1, "structure": "One Sc lies on a 4-fold site of Ga, with 3 N at 2.06 to 2.09 Å. A 4-fold site of N is empty, 1.77 Å from the Sc. Its largest moments, in μB, are 0.26 on Ga and 0.24 on Sc.", "energy_eV": {"HSE06": 2033.05}, "of_which_Kumagai_Oba_correction_eV": 0, "nearest_atoms": ["Sc -0.01 0.84 0.28", "Ga 1.59 -1.73 0.24", "Ga 0.09 -0.90 -2.18", "Ga -1.59 -1.70 0.37", "N -1.65 1.94 -0.30", "N 0.01 0.99 2.35", "N 1.67 1.94 -0.29"], "next_state_found": {"method": "HSE06", "higher_by_eV": {"HSE06": 0.1}, "net_spin_μB": 1, "structure": "One Sc lies on a 4-fold site of Ga, with 3 N at 2.06 to 2.07 Å. A 4-fold site of N is empty, 1.80 Å from the Sc. Its largest moments, in μB, are 0.27 on Ga and 0.24 on Sc."}}, {"method": "HSE06", "charge": -1, "stable_for_fermi_levels_eV": [3.1, 3.2], "net_spin_μB": 2, "structure": "One Sc lies on a 4-fold site of Ga, with 3 N at 2.11 to 2.13 Å. A 4-fold site of N is empty, 1.70 Å from the Sc. Its largest moments, in μB, are 0.48 on Sc, 0.27 on Ga, 0.27 on Ga and 0.27 on Ga.", "energy_eV": {"HSE06": 2036.148}, "of_which_Kumagai_Oba_correction_eV": 0.171, "nearest_atoms": ["Sc 0.00 0.81 0.26", "Ga -1.52 -1.65 0.37", "Ga 1.51 -1.65 0.37", "Ga 0.00 -0.79 -2.13", "N -1.66 1.98 -0.29", "N 1.66 1.98 -0.29", "N 0.00 1.01 2.38"], "next_state_found": {"method": "HSE06", "higher_by_eV": {"HSE06": 0.07}, "net_spin_μB": 0, "structure": "One Sc lies on a 4-fold site of Ga, with 3 N at 2.07 to 2.17 Å. A 4-fold site of N is empty, 1.70 Å from the Sc."}}, {"method": "HSE06", "charge": -2, "stable_for_fermi_levels_eV": null, "net_spin_μB": 1, "structure": "One Sc lies on a 4-fold site of Ga, with 3 N at 2.12 to 2.16 Å. A 4-fold site of N is empty, 1.66 Å from the Sc. Its largest moments, in μB, are 0.25 on Sc, 0.21 on Ga and 0.12 on Ga.", "energy_eV": {"HSE06": 2039.895}, "of_which_Kumagai_Oba_correction_eV": 0.664}], "search": {"charges_tried": [-3, -2, -1, 0, 1, 2, 3, 4, 5], "r2SCAN_relaxations_in_the_small_cell": 400, "r2SCAN_relaxations_in_the_main_cell": 38, "HSE06_relaxations": 13}, "host_crystal": {"lattice": "relaxed in r²SCAN", "primitive_cell_Å": ["3.1830 0.0000 0.0000", "-1.5915 2.7566 0.0000", "0.0000 0.0000 5.1833"], "atoms_Å": ["Ga 0.0000 1.8377 0.0001", "Ga 1.5915 0.9189 2.5917", "N 0.0000 1.8377 1.9530", "N 1.5915 0.9189 4.5447"], "static_permittivity_in_r2SCAN_xx_yy_zz": [9.6, 9.6, 10.6], "supercells": {"small": {"atoms": 72, "nearest_image_Å": 9.9}, "main": {"atoms": 156, "nearest_image_Å": 12.6, "matrix": [[3, -1, 1], [-2, -3, 2], [1, -2, -2]], "k_point": [0.23, 0.27, 0.25]}, "large": {"atoms": 312, "nearest_image_Å": 16.4}}}, "notes_on_the_results": {"notes_with_values_in_HSE06_unless_they_name_another_method": ["Sc_Ga–v_N(-1) has another spin within 0.1 eV, so its spin is undecided."]}, "run_times": ["search of many r²SCAN relaxations, four at a time, in the small cell, 13 runs (71 to 72 atoms): 562 to 1,134 s each on 16 vCPUs (AMD EPYC).", "r²SCAN relaxation, in the main cell, 44 runs: 49 to 377 s each on 8 vCPUs (AMD EPYC, Intel Xeon).", "HSE06 band edges, in the primitive cell (4 atoms): 11 s on 32 vCPUs (AMD EPYC).", "r²SCAN band edges, in the primitive cell, 2 runs (4 atoms): 6 to 9 s each on 32 vCPUs (AMD EPYC).", "HSE06 relaxation, in the main cell, 14 runs: 6 to 16 s each on one H100.", "r²SCAN relaxation, in the large cell: 58 s on 32 vCPUs (AMD EPYC).", "r²SCAN relaxation, in the large cell, 5 runs: 5 to 9 s each on one H100."]}